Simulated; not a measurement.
{"material": "amorphous Si₆₆Ca₃₄ oxynitride with 52% N", "family": "silicate glasses and oxynitrides", "design": {"base": "Si", "second": "Ca", "second_percent": 34, "third": null, "third_percent": 0, "fourth": null, "fourth_percent": 0, "nitrogen": 52}, "nominal_atomic_percent": {"Ca": 14.67, "N": 29.56, "O": 27.29, "Si": 28.48}, "method": "One cell of this glass, which learned potentials quenched from the melt and DFT then relaxed. One cell's values scatter about the glass's. Springs kept the hot anions from pairing. So fast a quench leaves more disorder than a real glass has, and the composition may really crystallise or unmix. VASP then calculated the cells in r²SCAN+rVV10 at one k-point, without spin. A cell counts as relaxed if no force is over 0.15 eV/Å. A learned potential proposes how the ions follow a strain or a field, and directions in which it slides are pinned. That can leave one cell's modulus a fifth too high. The moduli are Voigt's averages, an upper bound. Neighbours are counted within 1.32 times the cation's usual distance to its three nearest anions, and their means are over the cations. The mean bond length averages each kind of bond's median. The formation energy is from the elements' crystals and molecules, whose runs had their own cutoff and k-meshes, with no correction. The electrons' responses are plain r²SCAN's. The spectrum is of independent electrons on a finer mesh, with the empty bands raised by HSE06's shift. Tauc's line is fitted where α is 30,000 to 200,000 per cm, and no gap is given where it ends well below the cells' lowest transitions. The index is at 633 nm, from ε∞ in a finite field, with that spectrum's dispersion.", "check_against_measurements": {"summary": "Against measurements on dense films and bulk glasses of oxides and oxynitrides, this method's mean error, and its root-mean-square error in a change, were: density 1% low and 5% (45 cases); Young's modulus 18% low and 21% (29 cases); index 1% high and 3% (34 cases); dielectric constant κ 3% low and 37% (76 cases); Tauc gap 13% low and 23% (31 cases, and 1 with no value). Over amorphous materials of all sorts, they were 1% high and 2% for 50 bond lengths, and 1% high and 13% for 53 coordination numbers. No formation energy or thermal conductivity was compared.", "properties": {"density": {"bar": "met", "least_change_taken_as_resolved": "12%"}, "Young's modulus": {"bar": "missed, with an error in a change of 21% (23% among films), against a bar of 11% and 64% for predicting no change", "least_change_taken_as_resolved": "26%"}, "refractive index": {"bar": "missed, with an error in a change of 4.1% among films, against a bar of 3.5% and 19% for predicting no change", "least_change_taken_as_resolved": "7%"}, "dielectric constant κ": {"bar": "missed, with an error in a change of 37% (45% among films), against a bar of 15% and 90% for predicting no change", "least_change_taken_as_resolved": "45%"}, "Tauc gap": {"bar": "missed, with an error in a change of 23%, against a bar of 9% and 39% for predicting no change", "least_change_taken_as_resolved": "26%"}, "mean bond length": {"bar": "missed, with an error in a change of 2.7% among films, against a bar of 2% and 22% for predicting no change", "least_change_taken_as_resolved": "4%"}, "mean coordination number": {"bar": "missed, with an error in a change of 13% (15% among films), against a bar of 10% and 69% for predicting no change", "least_change_taken_as_resolved": "17%"}}}, "atoms_in_the_cell": {"Ca": 15, "N": 30, "O": 28, "Si": 29}, "density_g_per_cm3": 2.858, "youngs_modulus_gpa": 104.896, "mean_coordination": 4.841, "mean_bond_length_angstrom": 2.063, "formation_energy_ev_per_atom": -2.115, "static_dielectric_constant": 10.447, "refractive_index": 1.838, "tauc_gap_ev": 4.672, "bulk_modulus_gpa": 77.754, "shear_modulus_gpa": 41.131, "electronic_dielectric_constant": 3.289, "hse06_gap_between_levels_at_gamma_ev": 3.877, "failures": [], "structure_from_the_learned_potential": {"cubic_cell_side_angstrom": 11.064, "positions_angstrom": {"Ca": [[6.103, 1.314, 2.719], [10.506, 10.332, 9.504], [3.458, 4.082, 1.905], [0.287, 7.453, 1.764], [3.848, 0.784, 9.837], [0.919, 5.334, 8.138], [2.456, 6.15, 4.51], [5.532, 1.402, 6.63], [9.787, 10.95, 3.429], [0.211, 8.268, 6.655], [7.868, 5.847, 8.428], [4.133, 4.517, 8.718], [9.57, 4.0, 0.183], [6.027, 4.509, 5.022], [0.406, 3.456, 2.817]], "N": [[3.468, 3.411, 6.427], [2.329, 2.577, 3.746], [3.035, 0.684, 6.92], [2.833, 9.769, 9.058], [5.381, 10.215, 9.149], [5.769, 9.647, 3.24], [2.507, 9.37, 6.255], [0.782, 0.802, 2.341], [7.762, 4.949, 1.309], [10.972, 5.937, 10.905], [6.855, 8.27, 5.619], [9.935, 5.531, 2.953], [6.756, 8.347, 0.902], [1.306, 0.938, 10.568], [9.59, 0.234, 5.747], [0.838, 8.103, 9.391], [1.349, 9.486, 0.66], [3.959, 8.102, 10.562], [2.572, 2.699, 8.899], [7.643, 2.237, 5.982], [4.575, 7.879, 7.716], [4.443, 7.63, 5.221], [10.941, 3.259, 9.434], [0.413, 5.012, 5.282], [6.653, 7.423, 9.675], [8.066, 1.917, 0.118], [0.491, 10.621, 7.515], [0.751, 2.285, 6.573], [7.958, 10.305, 10.08], [6.23, 1.613, 9.038]], "O": [[6.206, 5.824, 6.861], [7.363, 6.351, 3.735], [9.393, 7.096, 5.242], [7.865, 3.974, 3.914], [10.073, 2.838, 4.611], [6.197, 3.989, 10.279], [8.327, 3.643, 9.137], [3.162, 0.013, 3.97], [2.177, 6.796, 6.721], [1.919, 5.746, 1.629], [9.306, 8.084, 10.521], [0.912, 0.269, 4.856], [5.483, 3.374, 1.621], [7.368, 10.943, 7.4], [9.285, 1.442, 8.114], [8.354, 8.74, 3.307], [4.948, 10.33, 5.653], [2.462, 5.401, 9.918], [9.997, 6.648, 8.366], [5.225, 5.894, 0.662], [10.043, 11.015, 0.639], [5.029, 2.317, 4.542], [7.712, 10.691, 1.695], [8.249, 1.499, 3.334], [3.972, 4.622, 4.036], [0.575, 7.383, 4.054], [9.81, 3.949, 7.074], [1.423, 3.577, 0.41]], "Si": [[9.698, 2.987, 8.418], [5.503, 9.044, 4.738], [4.408, 8.918, 9.095], [8.449, 0.928, 6.734], [3.322, 7.92, 6.551], [1.454, 5.281, 0.107], [1.822, 0.948, 3.631], [5.689, 7.312, 6.516], [8.426, 2.538, 4.525], [8.011, 7.645, 4.52], [6.769, 11.028, 8.965], [10.559, 7.181, 9.823], [5.516, 7.41, 11.046], [0.093, 0.619, 6.246], [7.681, 8.537, 10.489], [8.44, 0.302, 0.35], [2.133, 10.389, 7.652], [7.166, 2.634, 9.942], [1.262, 2.52, 10.034], [2.108, 8.803, 10.345], [3.348, 10.692, 5.537], [7.045, 9.277, 2.277], [6.236, 4.56, 0.8], [3.61, 3.149, 4.725], [2.415, 2.334, 7.223], [8.277, 5.226, 2.854], [10.584, 6.171, 4.386], [0.79, 0.048, 0.837], [10.883, 3.554, 5.865]]}}, "structure_relaxed_by_dft": {"cubic_cell_side_angstrom": 10.989, "positions_angstrom": {"Ca": [[6.052, 1.269, 2.729], [10.443, 10.228, 9.456], [3.444, 4.049, 1.875], [0.143, 7.448, 1.757], [3.815, 0.784, 9.705], [0.951, 5.297, 8.095], [2.472, 6.242, 4.281], [5.485, 1.422, 6.584], [9.742, 10.857, 3.386], [0.175, 8.186, 6.618], [7.817, 5.786, 8.356], [4.152, 4.557, 8.659], [9.502, 3.959, 0.195], [6.006, 4.488, 4.975], [0.415, 3.479, 2.795]], "N": [[3.481, 3.407, 6.392], [2.324, 2.583, 3.715], [3.02, 0.686, 6.904], [2.804, 9.689, 9.013], [5.336, 10.125, 9.078], [5.752, 9.608, 3.241], [2.482, 9.302, 6.21], [0.782, 0.807, 2.326], [7.696, 4.936, 1.263], [10.883, 5.889, 10.859], [6.821, 8.216, 5.618], [9.851, 5.532, 2.915], [6.698, 8.262, 0.911], [1.334, 0.928, 10.49], [9.53, 0.227, 5.684], [0.848, 8.008, 9.32], [1.311, 9.404, 0.656], [3.912, 8.032, 10.527], [2.571, 2.737, 8.853], [7.588, 2.227, 5.934], [4.505, 7.773, 7.686], [4.419, 7.581, 5.183], [10.868, 3.25, 9.379], [0.458, 4.98, 5.193], [6.588, 7.341, 9.622], [8.015, 1.912, 0.113], [0.469, 10.542, 7.478], [0.761, 2.282, 6.532], [7.912, 10.22, 9.999], [6.18, 1.589, 8.959]], "O": [[6.146, 5.752, 6.829], [7.276, 6.303, 3.716], [9.309, 6.999, 5.254], [7.809, 3.931, 3.842], [10.02, 2.821, 4.555], [6.135, 3.972, 10.174], [8.267, 3.62, 9.062], [3.174, 0.026, 3.936], [2.128, 6.723, 6.631], [1.871, 5.72, 1.7], [9.25, 8.029, 10.474], [0.936, 0.269, 4.831], [5.439, 3.282, 1.573], [7.311, 10.842, 7.323], [9.226, 1.423, 8.054], [8.325, 8.655, 3.284], [4.925, 10.269, 5.649], [2.473, 5.384, 9.912], [9.915, 6.602, 8.299], [5.141, 5.821, 0.695], [9.986, 10.944, 0.645], [5.003, 2.321, 4.498], [7.669, 10.597, 1.675], [8.2, 1.455, 3.3], [3.956, 4.633, 3.99], [0.516, 7.404, 4.036], [9.751, 3.944, 7.006], [1.405, 3.558, 0.443]], "Si": [[9.641, 2.97, 8.345], [5.479, 8.991, 4.731], [4.367, 8.831, 9.048], [8.388, 0.911, 6.673], [3.275, 7.843, 6.497], [1.439, 5.264, 0.156], [1.826, 0.959, 3.605], [5.642, 7.251, 6.494], [8.378, 2.51, 4.478], [7.952, 7.579, 4.513], [6.722, 10.93, 8.886], [10.487, 7.116, 9.76], [5.457, 7.332, 0.008], [0.095, 0.616, 6.207], [7.619, 8.464, 10.419], [8.386, 0.299, 0.341], [2.105, 10.308, 7.613], [7.111, 2.614, 9.857], [1.269, 2.519, 9.979], [2.105, 8.71, 10.295], [3.324, 10.628, 5.513], [7.009, 9.197, 2.271], [6.177, 4.501, 0.781], [3.59, 3.165, 4.693], [2.415, 2.346, 7.188], [8.204, 5.2, 2.813], [10.51, 6.134, 4.36], [0.796, 0.046, 0.834], [10.835, 3.547, 5.803]]}}, "run_times": ["melt and quench on the learned potential PET-MAD-S 1.6 (with VASP's single points, to correct its pressure), 6 runs (100 to 102 atoms): 3,971 to 7,494 s each on 4 vCPUs (AMD EPYC, Intel Xeon).", "r²SCAN+rVV10 relaxation in VASP, 6 runs (100 to 102 atoms): 260 to 2,015 s each on 16 vCPUs (AMD EPYC, Intel Xeon).", "r²SCAN response to a field in VASP, 4 runs (100 to 102 atoms): 1,650 to 2,197 s each on 16 vCPUs (AMD EPYC).", "r²SCAN+rVV10 force constants in VASP, 4 runs (100 to 102 atoms): 516 to 923 s each on 16 vCPUs (AMD EPYC, Intel Xeon).", "r²SCAN+rVV10 elastic constants in VASP, 6 runs (100 to 102 atoms): 835 to 1,345 s each on 16 vCPUs (AMD EPYC, Intel Xeon).", "HSE06 levels in VASP, 4 runs (100 to 102 atoms): 132 to 231 s each on 16 vCPUs (AMD EPYC, Intel Xeon).", "r²SCAN optical spectrum in VASP, 4 runs (100 to 102 atoms): 551 to 714 s each on 16 vCPUs (AMD EPYC, Intel Xeon).", "r²SCAN response to a field in VASP (again, by damped steps, as the Born charges had missed their sum rule) (102 atoms): 3,005 s on 16 vCPUs (AMD EPYC)."]}